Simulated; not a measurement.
{"material": "amorphous SiO₂/largely crystalline HfO₂ with an oxide layer of 75% Ag and 25% Ti", "family": "dipole layers between amorphous silica and largely crystalline hafnia", "design": {"dopant": "Ag", "codopant": "Ti", "share": 25}, "added_cations_1e14_per_cm2": {"Ag": 5.44, "Ti": 1.81}, "method": "Learned potentials made this structure. NEP89 quenched the two films, and PET-MAD relaxed them, and then, with every mass set to 25 u, melted the middle of the stack at 5000 K, held it at 3200 K for 4.5 ps, cooled it to 1400 K in 9 ps and then to 100 K, and relaxed it. r²SCAN at 500 eV (PAW, Γ point, dipole correction) then relaxed it for up to 12 steps, towards 0.12 eV/Å. Atoms tagged 0 stayed where the potentials put them, and those tagged 2 moved as one body. The undoped stacks' and crystalline oxides' values were calculated beforehand in the DFT code, with the same PAW files. A threshold shift is the vacuum step of a blank, which is the same stack with a layer of HfO₂, less this stack's.", "check_against_measurements": "This method missed its check: for six elements, differences between mean shifts were 0.32 V off, where 0.25 was allowed and predicting no change gives 0.44. That supports a large change's direction, and not its size. The other quantities are unchecked. No measured shift was compared for Ag. Measured with Ti alone, in other stacks: about +0.25 V for 1 nm of its oxide (Maeng et al., Applied Physics Letters 96, 082905, 2010).", "limits": "There is no silicon channel, gate metal or fixed charge, and the layer was put at the interface by hand. The potentials have no explicit long-range electrostatics. PET-MAD's energies favour large dipoles more than r²SCAN's do, so it probably exaggerates differences between layers. The slab's free faces can set its gap. The melt's height is fixed by an assumed volume for each oxide, which the added thickness mostly repeats.", "note": "This is one small glass. Its step scatters from glass to glass by 0.6 to 1.2 V, depending on the layer, so only the mean of many is a prediction. A state's shares are as the DFT code divides it among the atoms, and another division would give other shares.", "zero_of_the_shifts": "The blank only adds HfO₂ to HfO₂, which should shift nothing, yet its vacuum step lies 0.26 ± 0.05 V from that of the stack with no layer, for an unknown cause. So the zero of these shifts is unsure by about that much, and those from the blank were mostly more negative than the measured ones.", "threshold_shift_of_all_cells_V": {"mean": -0.882, "standard_error": 0.079, "cells": 122, "mean_from_the_stack_with_no_layer": -0.603}, "r2SCAN": {"vacuum_step_hafnia_less_silica_eV": 0.013, "slab_gap_eV": 2.498, "highest_filled_state_shares": {"Si": 0.01, "O": 0.39, "Hf": 0.01, "Ag": 0.57, "Ti": 0.02}, "lowest_empty_state_shares": {"Si": 0.03, "O": 0.41, "Hf": 0.02, "Ag": 0.51, "Ti": 0.03}, "threshold_shift_V": -1.845, "largest_force_left_eV_per_angstrom": 0.07, "dopants": {"Ag": {"effective_coordination_number": 2.66, "oxygen_bond_angstrom": 2.253, "share_of_its_oxygens_on_Si": 0.64, "share_of_its_oxygens_on_Hf": 0.64}, "Ti": {"effective_coordination_number": 4.97, "oxygen_bond_angstrom": 1.926, "share_of_its_oxygens_on_Si": 0.0, "share_of_its_oxygens_on_Hf": 0.82}}, "Si_O_Si_bridges": 43, "oxygens_on_one_Si": 10, "O_O_bonds": 0}, "structure_from_the_learned_potentials": {"cell_angstrom": [10.5, 10.5, 29.0], "elements": "Si O O O O Si O Si O O O O O O O O Si O O O O Si Si O Si Si Si Si O O O O O O O O O Si O O O Si Si O O O Si O Si Si Si Si O O Si O O O O O O O Si Si O O Si Si O Si O O Hf O O O Hf O O Hf O Hf Hf Hf O O O Hf Hf Hf O O O O O O O O O O O Hf O Hf Hf O O O Hf Hf O Hf O Hf O O O O O Hf Hf O O O O O Hf O O O O Hf Hf O Hf O O O O O O O Hf Hf O O O Ag O Ag O Ag Ti Ti O Ag Ag O Ag", "tags": "111110011001101000000000011101110111111111001001100110110110101100000001212111111121211212121212122122221121111111212222212221112212211122221222111111111111111", "positions_angstrom": [[1.25, 9.276, 11.342], [6.425, 3.761, 11.452], [8.068, 9.773, 13.268], [0.972, 7.788, 10.804], [4.086, 10.462, 10.634], [8.188, 0.898, 7.0], [1.486, 5.811, 5.351], [3.91, 9.996, 12.194], [0.236, 5.566, 11.921], [5.612, 6.841, 7.347], [10.018, 4.666, 8.61], [8.521, 3.659, 10.077], [9.189, 4.751, 13.721], [2.063, 1.444, 7.971], [8.657, 8.968, 10.692], [3.98, 1.221, 6.022], [5.26, 0.381, 6.593], [0.76, 6.857, 7.666], [5.217, 0.581, 8.193], [10.128, 4.132, 6.104], [8.543, 2.496, 7.326], [6.962, 6.324, 8.146], [1.515, 7.2, 6.26], [6.756, 0.891, 6.188], [4.861, 9.972, 9.301], [1.522, 6.311, 11.253], [9.306, 2.34, 10.628], [6.906, 2.272, 11.966], [9.312, 0.175, 6.025], [6.57, 5.967, 16.585], [8.101, 5.826, 11.55], [2.782, 6.237, 12.213], [3.102, 7.544, 6.474], [0.014, 9.776, 12.274], [5.154, 8.137, 15.651], [2.547, 9.142, 12.271], [6.258, 9.41, 9.895], [9.257, 3.127, 13.52], [1.506, 10.349, 10.168], [10.317, 1.665, 9.569], [6.556, 5.481, 9.478], [4.835, 1.544, 13.724], [1.259, 4.335, 6.064], [4.125, 8.691, 8.608], [1.759, 5.554, 9.854], [7.865, 5.227, 7.28], [2.407, 1.551, 6.34], [9.388, 7.531, 12.994], [9.334, 5.951, 12.586], [0.943, 5.465, 8.487], [9.067, 4.085, 7.359], [7.74, 9.151, 9.35], [5.136, 9.175, 12.799], [0.387, 9.993, 7.89], [9.07, 9.023, 12.274], [5.554, 1.523, 12.24], [1.448, 0.438, 5.644], [7.96, 1.467, 11.028], [2.713, 3.103, 16.253], [7.754, 7.709, 8.578], [9.963, 2.727, 12.094], [8.077, 10.421, 8.345], [7.426, 4.73, 10.594], [5.821, 6.652, 15.348], [0.643, 8.482, 5.707], [5.111, 9.277, 6.268], [0.287, 9.986, 6.266], [4.492, 8.036, 7.152], [2.027, 2.975, 5.607], [0.948, 0.635, 8.891], [1.867, 4.512, 7.567], [1.913, 4.332, 18.544], [8.418, 9.773, 22.111], [7.462, 9.955, 16.056], [4.538, 9.766, 23.597], [3.486, 2.685, 20.002], [9.93, 0.985, 19.483], [8.738, 1.116, 17.585], [0.493, 9.646, 19.324], [2.04, 9.879, 18.073], [1.075, 1.53, 18.478], [4.376, 7.981, 19.522], [0.584, 1.012, 23.208], [4.621, 0.979, 19.434], [7.303, 1.024, 21.828], [8.63, 4.501, 17.686], [6.509, 4.262, 19.19], [5.835, 1.019, 23.221], [7.462, 6.035, 18.389], [3.175, 6.257, 22.117], [1.288, 9.781, 16.237], [1.729, 9.759, 23.635], [4.746, 5.544, 14.85], [4.538, 6.261, 23.599], [3.266, 6.239, 19.97], [1.73, 6.256, 23.636], [9.628, 2.283, 14.842], [6.983, 6.273, 23.649], [1.733, 2.758, 23.635], [6.892, 7.154, 14.215], [4.588, 4.517, 21.634], [0.586, 8.01, 23.212], [4.584, 1.014, 21.636], [0.585, 4.509, 23.211], [4.576, 3.904, 16.148], [3.448, 0.781, 17.826], [4.541, 2.769, 23.59], [6.495, 1.212, 18.869], [7.776, 1.378, 15.467], [9.768, 7.946, 19.525], [1.596, 6.207, 16.22], [7.403, 9.881, 18.119], [8.598, 6.378, 20.038], [7.623, 2.894, 18.297], [9.831, 1.024, 21.624], [3.996, 5.423, 17.509], [9.835, 8.018, 21.628], [4.588, 8.009, 21.639], [9.788, 9.773, 23.582], [5.834, 4.519, 23.223], [8.421, 6.273, 22.117], [3.37, 9.831, 20.0], [7.306, 8.021, 21.831], [6.984, 2.77, 23.643], [6.98, 9.77, 23.64], [8.302, 8.004, 18.038], [4.535, 4.645, 19.392], [8.555, 9.884, 19.872], [2.057, 1.009, 21.82], [9.789, 6.267, 23.59], [8.769, 2.557, 19.925], [8.419, 2.774, 22.112], [3.174, 9.76, 22.118], [4.588, 2.994, 14.281], [6.426, 9.107, 14.303], [5.619, 9.386, 18.762], [9.832, 4.521, 21.628], [2.061, 8.008, 21.827], [7.305, 4.526, 21.833], [2.057, 4.509, 21.822], [6.75, 2.756, 16.333], [9.791, 2.769, 23.584], [5.836, 8.017, 23.226], [3.173, 2.761, 22.113], [2.981, 8.059, 18.03], [3.529, 0.679, 13.308], [5.743, 6.565, 19.326], [4.553, 4.887, 12.543], [4.581, 3.032, 17.996], [2.309, 6.276, 14.273], [0.649, 6.88, 18.706], [3.119, 8.851, 15.404], [2.174, 6.153, 17.949], [2.508, 2.716, 18.063], [7.682, 2.535, 13.413], [10.272, 5.137, 16.566], [0.269, 8.105, 15.129], [5.907, 0.726, 14.64], [1.253, 1.438, 15.525]]}, "structure_after_r2SCAN": {"cell_angstrom": [10.5, 10.5, 29.0], "elements": "Si O O O O Si O Si O O O O O O O O Si O O O O Si Si O Si Si Si Si O O O O O O O O O Si O O O Si Si O O O Si O Si Si Si Si O O Si O O O O O O O Si Si O O Si Si O Si O O Hf O O O Hf O O Hf O Hf Hf Hf O O O Hf Hf Hf O O O O O O O O O O O Hf O Hf Hf O O O Hf Hf O Hf O Hf O O O O O Hf Hf O O O O O Hf O O O O Hf Hf O Hf O O O O O O O Hf Hf O O O Ag O Ag O Ag Ti Ti O Ag Ag O Ag", "tags": "111110011001101000000000011101110111111111001001100110110110101100000001212111111121211212121212122122221121111111212222212221112212211122221222111111111111111", "positions_angstrom": [[1.232, 9.272, 11.336], [6.409, 3.772, 11.419], [8.042, 9.773, 13.234], [0.946, 7.792, 10.786], [4.06, 10.482, 10.6], [8.188, 0.898, 7.0], [1.486, 5.811, 5.351], [3.881, 10.015, 12.161], [0.206, 5.563, 11.877], [5.612, 6.841, 7.347], [10.018, 4.666, 8.61], [8.513, 3.659, 10.051], [9.152, 4.753, 13.677], [2.063, 1.444, 7.971], [8.666, 8.978, 10.673], [3.98, 1.221, 6.022], [5.26, 0.381, 6.593], [0.76, 6.857, 7.666], [5.217, 0.581, 8.193], [10.128, 4.132, 6.104], [8.543, 2.496, 7.326], [6.962, 6.324, 8.146], [1.515, 7.2, 6.26], [6.756, 0.891, 6.188], [4.861, 9.972, 9.301], [1.498, 6.318, 11.241], [9.283, 2.333, 10.616], [6.87, 2.282, 11.934], [9.312, 0.175, 6.025], [6.365, 5.948, 16.507], [8.086, 5.838, 11.505], [2.756, 6.245, 12.197], [3.102, 7.544, 6.474], [0.0, 9.774, 12.268], [5.046, 8.179, 15.557], [2.539, 9.132, 12.243], [6.255, 9.41, 9.89], [9.213, 3.127, 13.502], [1.495, 10.345, 10.163], [10.308, 1.664, 9.557], [6.542, 5.474, 9.457], [4.777, 1.585, 13.668], [1.259, 4.335, 6.064], [4.125, 8.691, 8.608], [1.762, 5.562, 9.844], [7.865, 5.227, 7.28], [2.407, 1.551, 6.34], [9.365, 7.528, 12.967], [9.309, 5.951, 12.554], [0.943, 5.465, 8.487], [9.067, 4.085, 7.359], [7.738, 9.152, 9.349], [5.129, 9.223, 12.742], [0.387, 9.993, 7.89], [9.055, 9.022, 12.262], [5.499, 1.568, 12.185], [1.448, 0.438, 5.644], [7.924, 1.471, 10.995], [2.578, 3.196, 16.151], [7.754, 7.709, 8.578], [9.932, 2.714, 12.083], [8.077, 10.421, 8.345], [7.414, 4.727, 10.572], [5.698, 6.685, 15.25], [0.643, 8.482, 5.707], [5.111, 9.277, 6.268], [0.287, 9.986, 6.266], [4.492, 8.036, 7.152], [2.027, 2.975, 5.607], [0.948, 0.635, 8.891], [1.867, 4.512, 7.567], [1.759, 4.416, 18.458], [8.217, 9.851, 22.02], [7.349, 9.997, 16.006], [4.336, 9.844, 23.507], [3.279, 2.746, 19.9], [9.745, 1.071, 19.401], [8.551, 1.2, 17.514], [0.281, 9.733, 19.22], [1.848, 9.956, 18.005], [0.882, 1.619, 18.382], [4.178, 8.055, 19.436], [0.382, 1.09, 23.117], [4.422, 1.048, 19.352], [7.102, 1.102, 21.737], [8.436, 4.573, 17.642], [6.296, 4.34, 19.13], [5.634, 1.097, 23.131], [7.256, 6.108, 18.329], [2.974, 6.336, 22.026], [1.159, 9.823, 16.14], [1.527, 9.838, 23.545], [4.605, 5.611, 14.718], [4.336, 6.339, 23.508], [3.052, 6.323, 19.866], [1.529, 6.335, 23.545], [9.566, 2.296, 14.83], [6.782, 6.351, 23.559], [1.532, 2.836, 23.544], [6.831, 7.187, 14.181], [4.386, 4.595, 21.543], [0.385, 8.088, 23.122], [4.383, 1.092, 21.545], [0.384, 4.588, 23.121], [4.456, 3.993, 16.074], [3.257, 0.859, 17.74], [4.34, 2.847, 23.5], [6.295, 1.277, 18.786], [7.702, 1.442, 15.48], [9.563, 8.025, 19.44], [1.386, 6.277, 16.144], [7.202, 9.95, 18.062], [8.41, 6.452, 19.949], [7.41, 2.98, 18.256], [9.629, 1.102, 21.534], [3.808, 5.514, 17.405], [9.634, 8.096, 21.538], [4.387, 8.087, 21.548], [9.587, 9.851, 23.492], [5.633, 4.598, 23.133], [8.22, 6.351, 22.026], [3.15, 9.909, 19.901], [7.105, 8.099, 21.74], [6.782, 2.849, 23.553], [6.779, 9.849, 23.55], [8.092, 8.068, 17.964], [4.32, 4.724, 19.311], [8.357, 9.964, 19.786], [1.856, 1.088, 21.729], [9.588, 6.346, 23.499], [8.569, 2.631, 19.846], [8.218, 2.852, 22.022], [2.972, 9.838, 22.028], [4.491, 3.032, 14.217], [6.388, 9.152, 14.277], [5.412, 9.464, 18.683], [9.631, 4.599, 21.537], [1.86, 8.086, 21.736], [7.104, 4.604, 21.742], [1.856, 4.587, 21.731], [6.611, 2.826, 16.259], [9.59, 2.847, 23.494], [5.635, 8.095, 23.135], [2.972, 2.839, 22.023], [2.804, 8.139, 17.929], [3.477, 0.71, 13.247], [5.531, 6.632, 19.241], [4.467, 4.832, 12.455], [4.404, 3.12, 17.91], [2.23, 6.339, 14.241], [0.464, 6.996, 18.608], [3.019, 8.893, 15.358], [1.995, 6.243, 17.868], [2.332, 2.796, 17.965], [7.638, 2.553, 13.373], [10.067, 5.262, 16.578], [0.137, 8.112, 15.115], [5.85, 0.773, 14.58], [1.327, 1.465, 15.335]]}, "run_times": ["melt and quench of 2 cells with the learned potential PET-MAD, 64 runs (159 atoms): 2,038 to 5,096 s each on 4 vCPUs (AMD EPYC, Intel Xeon).", "r²SCAN relaxation, 122 runs (159 atoms): 91 to 1,051 s each on 16 vCPUs (AMD EPYC, Intel Xeon).", "HSE06 single point, 4 runs (159 atoms): 439 to 852 s each on 16 vCPUs (AMD EPYC, Intel Xeon)."]}